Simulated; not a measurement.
{"what": "Modifying a surface, as before an etch: added HBr, on bare amorphous InGaZnO₄", "coverage": "9 HBr molecules in the cell, which is 7.7 per nm²", "series": "The coverage changes, through 1, 2, 4, 7, 9 and 14 in the cell.", "method": "Plane-wave PAW DFT in our DFT code, with a smooth cutoff centred on 570 eV, a Γ-centred 2×2 mesh, a dipole correction, and Gaussian smearing of 0.02 eV, extrapolated to zero. Slabs and gases were relaxed in r²SCAN+rVV10. RPBE, rev-vdW-DF2 and HSE06 are single points on the r²SCAN+rVV10 structures and lattice, and of those only rev-vdW-DF2 has dispersion. The cell keeps the untreated lattice, so a modified layer can be strained. Energies have no zero-point, thermal or spin–orbit terms, and none is a barrier. Each slab's energy had a search for lower electronic states, spin-polarised ones included (a lighter one in HSE06). Each gas is the lowest of a few shapes, in each functional's own lowest spin, which needn't be the measured ground state.", "starting_surface": "Ga₁₂In₁₂Zn₁₂H₆O₅₁, over 116.4 Å². The slab was cut from a glass that the learned potential PET-MAD-S 1.6 quenched from the melt, and that r²SCAN+rVV10 relaxed to zero stress. Its lower part is held, and carries three split water molecules. That potential placed the water, and annealed the slab, and r²SCAN+rVV10 then chose among several forms. This is one patch of 1.2 nm² of one glass, whose sites differ from each other and from other patches'.", "search": "Basin hopping with short anneals, on the learned potentials PET-MAD-XS and PET-MAD-S (1.6), which have no spin, tried 10,406 structures, with the added atoms on the surface, in its bonds and beneath it. From the lowest, 200 more were tried on another learned potential. The lowest structures at a neighbouring coverage (after a further search) and with other added elements were also tried here, first on a learned potential. The structure shown was missed by this coverage's own search, and found by a further search from a neighbouring coverage's lowest. The surface's own atoms could move, but none was added or lost. A structure didn't count if a molecule had come off (but for a hydride that hydrogen bonds hold), if two like added atoms had bonded, if one lay among the held atoms, or if it stood over 6 Å above the starting top. DFT calculated 24 of them and relaxed 21, with PET-MAD-S choosing the optimiser's steps. The lowest in this cell needn't be the real surface's form, nor one that it can reach.", "known_errors": "This surface's values haven't been checked against measurements. On elemental metals, r²SCAN+rVV10 overbound 14 measured adatoms by a mean 12% of their bonds (0.41 eV), and RPBE erred by 5%. Against nine measured enthalpies of reactions among main-group gases, the bare electronic energies were off by a mean 2% (0.16 eV) in r²SCAN+rVV10, 8% in RPBE, 5% in rev-vdW-DF2 and 2% in HSE06. Against four of tungsten's fluorides, which also lack spin–orbit coupling, r²SCAN+rVV10 overbound by a mean 7% (0.9 eV). Removal energies haven't been checked against measurements, and aren't etch rates. They can jump by several eV between coverages, with how well the hole heals. Of about 1,600 whose remaining atoms another calculation also reached, a fifth were over 10% lower with the rest in its lowest known form. RPBE's removal energies can be far below the others'. In one test each on Si, TiN and HfO₂, relaxing the slabs in RPBE at its own volume raised them by 1, 5 and 19% (up to 0.65 eV), which closed under a fifth of that difference. A second search, twice as hard and from another seed, ended over 0.05 eV a cell above or below the first in 3 of 78 plain overlayers, and in 33 of 76 rebuilt layers. Those 33 differed by a median 3% of the mean reaction energy (0.04 eV), and four by over 10%. On the same structures and one k-point, VASP differed from our DFT code by a mean 0.7% in both 173 reaction energies (0.01 eV) and 100 removal energies (0.03 eV). Lower structures can still have been missed. A rebuilt layer's shift of levels depends on the structure that its search ended in, which all the methods share. In 76 such layers a second search moved it by a mean 22% (0.24 eV) in r²SCAN+rVV10, and by up to 2 eV, with a change of sign. It moved 78 plain overlayers' shifts by a mean 4%, and seven of those by 0.05 to 0.5 eV.", "lowest_structure_in_r²SCAN+rVV10": "Back bonds broken in the cell: 13. Added atoms that lie beneath a neighbour, other than H on N, O or a halogen: 1. Atoms other than H, N, O, S and halogens that lie over 1.2 Å from the starting places that they best match: 1 Ga (up to 4.8 Å), 1 In (up to 4.9 Å; 1 lifted by over 1.5 Å, and at most 2.0) and 2 Zn (up to 5.1 Å; 2 lifted by over 1.5 Å, and at most 3.2). Still whole: 0 of the 9 HBr. New bonds among the surface's own atoms: 2 Zn–O, 2 Ga–O and 2 In–O. Formed, and still on the surface: 2 H₂O (2 bonded to an atom of the surface).", "reaction_energies_eV (negative is downhill)": [{"reaction": "HBr(g) → HBr(surface, split or whole)", "mean_from_the_starting_surface": {"r²SCAN+rVV10": -1.89, "RPBE": -1.27, "rev-vdW-DF2": -1.69, "HSE06": -1.66}, "methods_on_its_sign": "they agree", "mean_from_7_to_9_in_the_cell": {"r²SCAN+rVV10": -1.13, "RPBE": -1.01, "rev-vdW-DF2": -1.06, "HSE06": -1.18}}], "taking_off_an_atom": {"about": "The energy to take one atom of the surface into the gas, alone or with ligands from within 5 Å. PET-MAD-S ranked up to 12 unlike atoms that have enough within that reach, mostly with only their own and the nearest others, and DFT relaxed what the easiest of those left behind. That had no further search, so each value is an upper bound on its reaction's energy in this cell. A lone atom was taken from a modified site. Bonds and moves are net changes, since a like atom can drop into the hole. Only these products were tried.", "from_this_surface": [{"leaves_as": "InBr₃(g)", "its_unpaired_electrons_in_r²SCAN+rVV10": 0, "energy_eV": {"r²SCAN+rVV10": 2.67, "RPBE": 0.31, "rev-vdW-DF2": 2.16, "HSE06": 1.3}, "methods_on_the_sign": "they agree", "bonds_cut": {"In–O": 3, "Zn–Br": 1, "Ga–Br": 1}, "net_bonds_gained_by_the_rest": {"Zn–O": 1}, "its_ligands": "It had 2 of its 3 ligands, and took 1 from other atoms.", "atoms_tried": 1, "largest_move_of_the_rest_Å": 2.73, "with_the_rest_in_its_lowest_known_form": {"about": "Another calculation reached a lower structure of the remaining atoms, by taking InBr₃ off the surface with added HBr (9 in the cell), in another structure of that surface. Getting there from this one may take several hops, which weren't calculated.", "energy_eV": {"r²SCAN+rVV10": 2.48, "RPBE": 0.84, "rev-vdW-DF2": 1.98, "HSE06": 1.82}}}, {"leaves_as": "GaBr₃(g)", "its_unpaired_electrons_in_r²SCAN+rVV10": 0, "energy_eV": {"r²SCAN+rVV10": 5.03, "RPBE": 1.85, "rev-vdW-DF2": 4.1, "HSE06": 3.42}, "methods_on_the_sign": "they agree", "bonds_cut": {"Ga–O": 4, "In–Br": 1, "Zn–Br": 4}, "net_bonds_gained_by_the_rest": {"Ga–O": 2, "Zn–O": 1, "Ga–Br": -1}, "its_ligands": "It had none of its 3 ligands, and took 3 from other atoms.", "atoms_tried": 3, "largest_move_of_the_rest_Å": 3.89, "with_the_rest_in_its_lowest_known_form": {"about": "Another calculation reached a lower structure of the remaining atoms, by taking GaBr₃ off the surface with added HBr (9 in the cell), in another structure of that surface. Getting there from this one may take several hops, which weren't calculated.", "energy_eV": {"r²SCAN+rVV10": 2.97, "RPBE": 0.17, "rev-vdW-DF2": 2.18, "HSE06": 1.68}}}, {"leaves_as": "ZnBr₂(g)", "its_unpaired_electrons_in_r²SCAN+rVV10": 0, "energy_eV": {"r²SCAN+rVV10": 1.92, "RPBE": 0.16, "rev-vdW-DF2": 1.43, "HSE06": 1.01}, "methods_on_the_sign": "they agree", "bonds_cut": {"Zn–O": 2, "Zn–Br": 1}, "its_ligands": "It had 2 of its 2 ligands already.", "atoms_tried": 2, "largest_move_of_the_rest_Å": 2.62}, {"leaves_as": "H₂O(g)", "its_unpaired_electrons_in_r²SCAN+rVV10": 0, "energy_eV": {"r²SCAN+rVV10": 1.04, "RPBE": 0.27, "rev-vdW-DF2": 0.82, "HSE06": 0.67}, "methods_on_the_sign": "they agree", "bonds_cut": {"Zn–O": 1}, "its_ligands": "It had 2 of its 2 ligands already.", "atoms_tried": 7, "largest_move_of_the_rest_Å": 0.45}]}, "the_modified_layer": {"about": "All in r²SCAN+rVV10, as means over each group. For the surface's own atoms, two numbers are the values before and after the modification. Bonds are judged by distance. A back bond joins two of the starting surface's atoms, other than H and terminal groups, and counts as broken once it's 25% longer or another atom has gone into it. ICOHP (more negative for a stronger covalent bond, and not a bond energy) and the bond order ICOBI come from our DFT code's own, still provisional projection, and compare only between bonds of the same elements. Bader's charges are left out where their basins are in doubt. Löwdin's depend on the projection, and show only trends.", "added_atoms": [{"atoms": "3 Br, bonded to 1 In", "height_over_those_Å": 1.11, "Bader_charge_e": -0.53, "Löwdin_charge_e": -0.23, "Br–In": {"length_Å": 2.517, "ICOHP_eV": -5.18, "ICOBI": 0.8}}, {"atoms": "2 Br, bonded to 2 Zn", "height_over_those_Å": 1.31, "Bader_charge_e": -0.53, "Löwdin_charge_e": -0.5, "Br–Zn": {"length_Å": 2.449, "range_Å": [2.38, 2.57], "ICOHP_eV": -1.69, "ICOBI": 0.28}}, {"atoms": "2 Br, bonded to 1 Zn", "height_over_those_Å": 0.97, "Bader_charge_e": -0.57, "Löwdin_charge_e": -0.54, "Br–Zn": {"length_Å": 2.305, "ICOHP_eV": -2.4, "ICOBI": 0.42}}, {"atoms": "1 Br, bonded to 1 Ga and 1 Zn, with at least one of those over 0.6 Å above it", "height_over_those_Å": 0.12, "Bader_charge_e": -0.64, "Löwdin_charge_e": -0.41, "Br–Zn": {"length_Å": 2.646, "ICOHP_eV": -0.83, "ICOBI": 0.14}, "Br–Ga": {"length_Å": 2.676, "ICOHP_eV": -3.19, "ICOBI": 0.42}}, {"atoms": "1 Br, bonded to 1 Ga", "height_over_those_Å": 2.1, "Bader_charge_e": -0.52, "Löwdin_charge_e": -0.17, "Br–Ga": {"length_Å": 2.297, "ICOHP_eV": -6.61, "ICOBI": 0.91}}, {"atoms": "9 H, bonded to 1 O", "height_over_those_Å": 0.2, "Bader_charge_e": 0.61, "Löwdin_charge_e": 0.4, "H–O": {"length_Å": 0.977, "ICOHP_eV": -9.05, "ICOBI": 0.75}}], "lowest_and_highest_added_atom_over_the_starting_top_Å": [-2.36, 2.51], "mean_distance_to_the_nearest_like_added_atom_Å": {"H": 2.01, "Br": 3.81}, "the_surface's_atoms": [{"atoms": "2 Ga, bonded to 1 Br of the added atoms", "rise_Å": 0.0, "Bader_charge_e": [1.91, 1.86], "change_of_Löwdin_charge_e": -0.15, "back_bonds_an_atom": {"before": 4.0, "kept": 3.5, "broken": 0.5}, "kept_back_bonds": {"to": "O", "length_Å": [1.87, 1.882], "ICOHP_eV": [-5.77, -5.6], "ICOBI": [0.623, 0.595]}}, {"atoms": "1 In, bonded to 1 Br of the added atoms", "rise_Å": -0.02, "Bader_charge_e": [1.92, 1.81], "change_of_Löwdin_charge_e": -0.14, "back_bonds_an_atom": {"before": 4.0, "kept": 3.0, "broken": 1.0}, "kept_back_bonds": {"to": "O", "length_Å": [2.097, 2.078], "ICOHP_eV": [-4.6, -4.67], "ICOBI": [0.556, 0.56]}}, {"atoms": "1 lifted In, bonded to 2 Br of the added atoms", "rise_Å": 2.0, "Bader_charge_e": [1.84, 1.75], "change_of_Löwdin_charge_e": -0.29, "back_bonds_an_atom": {"before": 4.0, "kept": 1.0, "broken": 3.0, "new": {"O": 2.0}}, "kept_back_bonds": {"to": "O", "length_Å": [2.001, 2.206], "ICOHP_eV": [-5.23, -3.12], "ICOBI": [0.713, 0.363]}}, {"atoms": "4 O, bonded to 1 H of the added atoms", "rise_Å": 0.17, "Bader_charge_e": [-1.26, -1.27], "change_of_Löwdin_charge_e": 0.12, "back_bonds_an_atom": {"before": 3.0, "kept": 2.0, "broken": 1.0}, "kept_back_bonds": {"to": "Ga, In, Zn", "length_Å": [1.947, 1.997], "ICOHP_eV": [-4.34, -3.72], "ICOBI": [0.513, 0.405]}}, {"atoms": "1 lifted O, bonded to 1 H of the added atoms", "rise_Å": 2.21, "Bader_charge_e": [-1.3, -1.28], "change_of_Löwdin_charge_e": -0.03, "back_bonds_an_atom": {"before": 3.0, "kept": 1.0, "broken": 2.0, "new": {"Zn": 1.0}}, "kept_back_bonds": {"to": "Ga", "length_Å": [1.904, 1.828], "ICOHP_eV": [-5.53, -6.39], "ICOBI": [0.607, 0.656]}}, {"atoms": "2 lifted O, bonded to 2 H of the added atoms", "rise_Å": 1.93, "Bader_charge_e": [-1.22, -1.23], "change_of_Löwdin_charge_e": 0.29, "back_bonds_an_atom": {"before": 2.5, "kept": 0.5, "broken": 2.0, "new": {"In": 0.5}}, "kept_back_bonds": {"to": "Zn", "length_Å": [1.905, 2.079], "ICOHP_eV": [-2.52, -1.56], "ICOBI": [0.334, 0.196]}}, {"atoms": "2 Zn, bonded to 1 Br of the added atoms", "rise_Å": 0.05, "Bader_charge_e": [1.3, 1.29], "change_of_Löwdin_charge_e": -0.03, "back_bonds_an_atom": {"before": 3.5, "kept": 3.0, "broken": 0.5, "new": {"O": 0.5}}, "kept_back_bonds": {"to": "O", "length_Å": [1.968, 2.009], "ICOHP_eV": [-1.88, -1.64], "ICOBI": [0.246, 0.206]}}, {"atoms": "1 lifted Zn, bonded to 2 Br of the added atoms", "rise_Å": 2.63, "Bader_charge_e": [1.28, 1.18], "change_of_Löwdin_charge_e": -0.09, "back_bonds_an_atom": {"before": 3.0, "kept": 1.0, "broken": 2.0, "new": {"O": 1.0}}, "kept_back_bonds": {"to": "O", "length_Å": [1.822, 2.087], "ICOHP_eV": [-2.58, -1.23], "ICOBI": [0.341, 0.159]}}, {"atoms": "1 lifted Zn, bonded to 3 Br of the added atoms", "rise_Å": 3.25, "Bader_charge_e": [1.28, 1.12], "change_of_Löwdin_charge_e": -0.15, "back_bonds_an_atom": {"before": 3.0, "kept": 0.0, "broken": 3.0, "new": {"O": 1.0}}}], "broken_back_bonds_in_the_cell": 13}, "levels_eV": {"about": "The edges are the highest filled and lowest empty levels on the mesh, from the vacuum over the top face. The whole slab's are often states of its untreated back, so the upper half's take only levels with a third or more of their weight above about the starting slab's middle, and can jump by 1 eV or more as a level crosses that share. They are a thin slab's, which may be surface states, and aren't the bulk's ionisation energy or electron affinity.", "edges": {"r²SCAN+rVV10": {"before": {"whole_slab": [-7.22, -5.3], "upper_half": [-7.22, -5.3]}, "after": {"whole_slab": [-7.37, -5.99], "upper_half": [-7.37, -5.99]}}, "HSE06": {"before": {"whole_slab": [-8.01, -4.99], "upper_half": [-8.01, -4.99]}, "after": {"whole_slab": [-7.89, -5.75], "upper_half": [-7.89, -5.75]}}}, "rise_of_the_vacuum_level_over_the_held_atoms'_potential": {"r²SCAN+rVV10": 0.84, "RPBE": 0.85, "rev-vdW-DF2": 0.72, "HSE06": 0.88}}, "other_structures": {"others_that_r²SCAN+rVV10_relaxed_to_within_0.01_to_0.2_eV_a_cell": 3, "some_with_other_sites_or_bonds (which needn't be the next lowest)": [{"r²SCAN+rVV10_energy_above_this_one_eV_a_cell": 0.22, "added_atoms": "9 H bonded to 1 O; 3 Br bonded to 1 Ga; 2 Br bonded to 1 In; 2 Br bonded to 1 Zn; 1 Br bonded to 1 In and 1 Zn; 1 Br bonded to 2 Zn, with at least one of those over 0.6 Å above it. Broken bonds of the surface's own: 13. New ones: 7."}, {"r²SCAN+rVV10_energy_above_this_one_eV_a_cell": 0.31, "added_atoms": "9 H bonded to 1 O; 3 Br bonded to 2 Zn; 2 Br bonded to 1 In; 1 Br bonded to 1 Ga; 1 Br bonded to 1 Ga and 1 Zn, with at least one of those over 0.6 Å above it; 1 Br bonded to 1 In and 1 Zn; 1 Br bonded to 1 Zn. Broken bonds of the surface's own: 12. New ones: 4."}]}, "structure": {"about": "Relaxed in r²SCAN+rVV10, in Cartesian Å, and without its 51 deepest atoms.", "cell": [[10.829, 0.0, 0.0], [0.318, 10.751, 0.0], [0.0, 0.0, 31.0]], "added": ["Br 8.06 9.57 15.86", "Br 8.77 5.95 15.68", "Br 4.80 6.92 15.59", "Br 1.12 8.65 15.48", "H 6.00 5.03 15.10", "Br 10.66 2.76 14.36", "H 5.58 3.89 14.11", "H 6.70 1.65 13.95", "H 1.77 10.10 13.94", "H 3.08 10.72 13.42", "H 10.70 6.73 13.29", "Br 5.40 10.35 13.25", "Br 3.68 3.42 12.91", "H 10.12 9.83 12.19", "Br 2.84 7.83 12.04", "H 1.04 1.63 11.88", "H 10.77 8.32 11.19", "Br 0.83 4.76 11.00"], "others": ["O 6.29 4.16 14.73", "Zn 6.35 8.33 14.67", "Zn 9.88 8.82 14.45", "In 8.43 3.91 14.24", "O 7.57 1.96 13.65", "O 2.13 10.70 13.24", "O 9.73 10.21 13.01", "O 7.20 7.86 13.00", "O 10.07 7.39 12.95", "Ga 8.40 0.86 12.41", "O 8.30 4.89 12.29", "Ga 8.47 6.74 12.25", "Ga 7.03 9.05 11.58", "O 9.21 2.13 11.40", "Zn 1.85 10.08 11.28", "O 7.69 10.74 11.12", "O 1.11 1.22 11.00", "Ga 8.14 3.60 10.98", "O 6.43 2.94 10.88", "Ga 4.59 3.26 10.81", "O 10.90 9.19 10.76", "O 8.33 7.77 10.72", "Zn 4.08 8.64 10.19", "O 5.95 8.63 10.12", "O 4.30 1.66 9.90", "In 10.54 2.05 9.67", "In 6.40 1.20 9.65", "O 4.25 4.58 9.59", "O 2.87 10.17 9.44", "O 8.94 3.48 9.31", "In 2.43 5.51 9.21", "O 7.16 5.69 9.19", "Ga 7.18 7.56 9.17", "Ga 10.23 9.26 9.03", "O 3.28 7.39 8.88", "Ga 2.87 1.19 8.82", "O 9.96 0.29 8.55", "O 1.43 2.35 8.43", "Ga 8.69 5.05 8.39", "Zn 5.71 4.56 8.29", "O 8.82 8.29 8.24", "O 10.43 5.53 8.15"]}, "run_times": ["r²SCAN+rVV10 relaxation of the starting surface in our DFT code, with other functionals' single points (93 atoms): 1,005 s on 16 vCPUs (Intel Xeon).", "r²SCAN+rVV10 relaxations of a gas in our DFT code, with other functionals' single points, 5 runs (2 to 4 atoms): 99 to 800 s each on 8 vCPUs (AMD EPYC, Intel Xeon).", "relaxations with the treatment undone, on the learned potential PET-MAD-S (1.6): 45 s on 16 vCPUs (AMD EPYC 9755).", "HSE06 single points in our DFT code, from r²SCAN+rVV10's states (93 atoms): 36 s on one H200.", "basin hopping on the learned potentials PET-MAD-XS and PET-MAD-S (1.6), 5 runs (111 atoms): 1,925 to 3,679 s each on 16 vCPUs (AMD EPYC, Intel Xeon).", "random changes to structures, with no calculation: 7 s on 4 vCPUs (Intel Xeon).", "relaxations with a learned potential, and not DFT, 5 runs (111 atoms): 1 to 28 s each on one shared H100.", "r²SCAN+rVV10 relaxations of a coverage's candidates in our DFT code, with other functionals' single points, 2 runs (111 atoms): 1,355 to 5,803 s each on 16 vCPUs (AMD EPYC 9755).", "r²SCAN+rVV10 relaxations of the surfaces that products leave behind, in our DFT code, with other functionals' single points (108 atoms): 5,556 s on 16 vCPUs (Intel Xeon Platinum 8488C).", "HSE06 single points in our DFT code, from r²SCAN+rVV10's states (108 atoms): 147 s on one H100."]}